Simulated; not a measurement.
{"formula": "C18H14Br4N2O6", "space_group": "P-1", "property": "spin–orbit splittings at the band edges", "method": {"name": "r²SCAN with spin–orbit coupling", "program": "dft", "known_error": "In our tests on 11 semiconductors with no atom heavier than tellurium, r²SCAN's split-off energies were typically 5% under the measured ones (in Carrier and Wei, arXiv:cond-mat/0403409), while its gaps are usually too narrow, and its spin splittings have had only one test against measurement (Sakano et al., arXiv:1205.3005)."}, "notes": ["The bands, and so the gap, were made self-consistent with spin–orbit coupling, with no atom moved.", "The crystal has an inversion, which with time reversal keeps every level twofold, so no band's spins are split.", "Coordinates of k are in the reciprocal axes of the conventional cell.", "The remaining notes are on the crystal's structure and ground state.", "In a crystal of molecules, the gap in r²SCAN+rVV10 was typically 35 to 45% narrower than by G₀W₀ in our tests."], "structure": {"cell": {"a": 6.375, "b": 9.093, "c": 9.663, "alpha": 65.5, "beta": 88.25, "gamma": 75.61}, "sites": [["C", "2i", 0.0772, 0.1373, 0.4786], ["C", "2i", 0.0835, 0.4834, 0.9497], ["C", "2i", 0.0914, 0.8962, 0.428], ["C", "2i", 0.1263, 0.3358, 0.9287], ["C", "2i", 0.1686, 0.034, 0.4072], ["C", "2i", 0.1914, 0.7853, 0.3486], ["C", "2i", 0.2041, 0.5987, 0.8724], ["C", "2i", 0.281, 0.3086, 0.8331], ["C", "2i", 0.3542, 0.566, 0.7764], ["H", "2i", 0.0405, 0.2409, 0.9846], ["H", "2i", 0.1121, 1.005, 0.8676], ["H", "2i", 0.1861, 0.7145, 0.8845], ["H", "2i", 0.2291, 0.883, 0.0271], ["H", "2i", 0.3215, 0.1957, 0.8144], ["H", "2i", 0.448, 0.652, 0.7106], ["H", "2i", 0.5035, 0.4013, 0.6819], ["O", "2i", 0.1204, 0.8323, 0.2134], ["O", "2i", 0.2446, 0.9161, 0.9185], ["O", "2i", 0.3386, 0.6571, 0.4245], ["N", "2i", 0.3889, 0.4237, 0.7588], ["Br", "2i", 0.1754, 0.3265, 0.4524], ["Br", "2i", 0.3988, 0.0738, 0.2801]], "relaxed_in": "r²SCAN+rVV10", "starting_structure": "a measured one from the Crystallography Open Database"}, "values": {"r²SCAN_gap_without_the_coupling_eV": 2.19, "r²SCAN_gap_with_the_coupling_eV": 2.18, "valence_top_at": "zone-boundary point k = (0, 0.5, 0)", "conduction_bottom_at": "zone-boundary point k = (0.5, 0, 0)", "valence_spin_splitting_meV": 0, "valence_spin_splitting_coefficient_α_eV_Å": 0, "conduction_spin_splitting_meV": 0, "conduction_spin_splitting_coefficient_α_eV_Å": 0}, "ground_state": {"method": "r²SCAN+rVV10", "program": "dft", "energy_above_hull_meV_per_atom": 252, "magnetic_order": "none"}, "notes_on_the_results": {"notes": ["Without the coupling, neither edge is a threefold level that lies clear of the other bands, so no split-off energy is given."]}, "run_times": {"this_property": ["r²SCAN single point, 2 runs (44 atoms): 7 s (24 k-points) and 18 s (80 k-points) on 16 vCPUs (AMD EPYC).", "r²SCAN single point with band energies, 3 runs (44 atoms, 24 k-points): from 9 s (bands at 15 k-points) to 24 s (bands at 117 k-points) on 16 vCPUs (AMD EPYC), summing to 55 s.", "r²SCAN+SOC single point with band energies (44 atoms, 24 k-points, with a search for the band edges over many further k-points): 24 s on 16 vCPUs (AMD EPYC).", "Together these used 28 vCPU-minutes."]}}